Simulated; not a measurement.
{"formula": "Hf2Ir3Al", "space_group": "P6_3/mmc", "property": "orbital make-up of the electronic states", "method": {"name": "r²SCAN, with Löwdin's projections of the states", "program": "our DFT code", "known_error": "In our tests on 61 crystals, our DFT code and VASP agreed within 0.05 eV on a centre and 1 point on a share nine times in ten, but another choice of orbitals often changes a share by 10 to 60% of itself, and typically moves a centre by 0.1 eV, or by 0.3 for an early metal's d and 0.7 for a metal's p."}, "notes": ["Our DFT code projects the states on free atoms' orbitals, made orthogonal by Löwdin's method, and our own script averages over energy, so counts and shares are approximate.", "A shell's centre is the mean energy of the middle 80% of its filled states, over all its element's atoms, and its marks are the means around their 10% and 90% points. Its count includes its share of the bonds, so a formally empty shell has one too.", "Energies are from the Fermi level, and states are counted down to −12 eV, or −17 for Hf 5d and Al 3p. A shell may have gaps between its marks, so its centre is a mean and needn't be a level. Weight in a distant band can pull a mark far out, and the centre too.", "Densities of states are of both spins, and are converged to about 5%, except beside narrow peaks and in dips. Those at the Fermi level are averaged over about 0.1 eV, so beside a steep edge they take in its tail.", "The rest of the states lies in shells that aren't named, such as most elements' outer s, or in no orbital, as between the atoms. Most metals' empty p shells aren't projected on, so their neighbours' counts and shares take in part of that weight.", "These states are calculated without spin–orbit coupling, which would split Hf 5d and Ir 5d."], "values": {"filled_shells": {"Hf 5d": {"electrons_per_atom": 2.9, "centre_eV": -3.12, "lower_mark_eV": -6.1, "upper_mark_eV": -0.7}, "Ir 5d": {"electrons_per_atom": 8.0, "centre_eV": -3.48, "lower_mark_eV": -5.8, "upper_mark_eV": -1.1}, "Al 3p": {"electrons_per_atom": 2.3, "centre_eV": -4.33, "lower_mark_eV": -7.3, "upper_mark_eV": -1.0}}, "states_at_the_fermi_level_per_eV_per_atom": 0.66, "mean_states_per_eV_per_atom_in_ranges_from_the_fermi_level": {"−1.5 to 0 eV": 0.71, "−0.3 to 0 eV": 0.45, "0 to 0.3 eV": 0.69, "0 to 1.5 eV": 0.67}, "shares_at_the_fermi_level_percent": {"Hf 5d": 36, "Ir 5d": 35, "Al 3p": 12, "the rest": 17}, "states_at_the_fermi_level_per_eV_per_atom_of_its_element": {"Hf 5d": 0.71, "Ir 5d": 0.46, "Al 3p": 0.48}}, "structure": {"cell": {"a": 5.379, "c": 7.808}, "sites": [["Hf", "4f", "1/3", "2/3", 0.057], ["Ir", "6h", 0.8304, 0.6608, 0.25], ["Al", "2a", 0, 0, 0]], "relaxed_in": "r²SCAN", "starting_structure": "a calculated one from the Open Quantum Materials Database"}, "ground_state": {"method": "r²SCAN", "program": "our DFT code", "energy_above_hull_meV_per_atom": 87, "magnetic_order": "none"}, "notes_on_the_results": {"notes": ["Within 1.5 eV of the Fermi level the density of states, per eV and atom and averaged over about 0.1 eV, is highest (1.33) at −1.20 eV. It stays above half of that from −2.03 to −0.83 eV, which reaches beyond those 1.5 eV. Within 1.5 eV of the Fermi level it is lowest (0.37) at −0.20 eV."]}, "run_times": {"this_property": ["Our DFT code, r²SCAN single point with density of states (12 atoms, 320 k-points, 1,764-point k-mesh for the density of states): 23 s on 16 vCPUs (Intel Xeon)."]}}